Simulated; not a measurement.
{"formula": "Ba8SrAu4", "space_group": "C2/m", "property": "electric field gradients and quadrupole couplings", "method": {"name": "r²SCAN", "program": "dft", "known_error": "These runs use the DFT code's usual PAW data, as the ground state did."}, "notes": ["The gradients are for atoms at rest. Vzz is the tensor's principal value of largest size. A coupling is the size of eQVzz/h, for the isotope's tabulated quadrupole moment Q (Stone, IAEA, INDC(NDS)-0833, 2021). A site's number counts its element's sites in the structure's order.", "Spin–orbit coupling is left out, which can move the gradients at and beside Au. In our tests it moved some heavy elements' by next to nothing, and Bi's in Bi₂Se₃ by over half.", "The gradients are those of the magnetic state, whose order, uneven filling of the orbitals or slight distortion can give a site a gradient or an asymmetry that the structure's symmetry forbids. Where it makes a site's atoms differ, the largest is given. An NQR line leaves out the hyperfine field of that order, which would split it."], "caution": "Some of these results are doubtful; see the notes after them.", "values": {"sites": {"Ba1": {"Vzz_1e21_V_per_m2": -5.56, "asymmetry": 0.84, "isotope": "137Ba", "quadrupole_coupling_size_MHz": 31.7, "highest_NQR_line_MHz": 17.6}, "Ba2": {"Vzz_1e21_V_per_m2": 0.71, "asymmetry": 0.22, "isotope": "137Ba", "quadrupole_coupling_size_MHz": 4.03, "highest_NQR_line_MHz": 2.03}, "Ba3": {"Vzz_1e21_V_per_m2": 1.14, "asymmetry": 0.28, "isotope": "137Ba", "quadrupole_coupling_size_MHz": 6.5, "highest_NQR_line_MHz": 3.29}, "Ba4": {"Vzz_1e21_V_per_m2": 6.16, "asymmetry": 0.81, "isotope": "137Ba", "quadrupole_coupling_size_MHz": 35.1, "highest_NQR_line_MHz": 19.4}, "Sr": {"Vzz_1e21_V_per_m2": 1.16, "asymmetry": 0.43, "isotope": "87Sr", "quadrupole_coupling_size_MHz": 8.53, "highest_NQR_line_MHz": 1.4}, "Au1": {"Vzz_1e21_V_per_m2": -2.65, "asymmetry": 0.89, "Vzz_axis": "towards a neighbouring Ba", "isotope": "197Au", "quadrupole_coupling_size_MHz": 35.0, "highest_NQR_line_MHz": 19.7}, "Au2": {"Vzz_1e21_V_per_m2": 3.82, "asymmetry": 0.35, "Vzz_axis": "at 54° to its shortest bond (to Ba)", "isotope": "197Au", "quadrupole_coupling_size_MHz": 50.5, "highest_NQR_line_MHz": 25.8}}}, "structure": {"cell": {"a": 23.032, "b": 4.744, "c": 15.747, "beta": 130.58}, "sites": [["Ba", "4i", 0.0404, 0, 0.7423], ["Ba", "4i", 0.2953, 0, 0.9305], ["Ba", "4i", 0.334, 0, 0.659], ["Ba", "4i", 0.3678, 0, 0.4079], ["Sr", "2a", 0, 0, 0], ["Au", "4i", 0.1458, 0, 0.4636], ["Au", "4i", 0.3334, 0, 0.1706]], "relaxed_in": "r²SCAN", "starting_structure": "a calculated one from the Alexandria database"}, "ground_state": {"method": "r²SCAN", "program": "dft", "energy_above_hull_meV_per_atom": 20, "magnetic_order": "ferromagnetic", "kind_of_order_is_decided_in_this_method": false}, "notes_on_the_results": {"notes": ["The gradient at Au1 and Au2 is less sure than the known error says. Those of linear gold(I) were 11 to 38% too small, and those of square-planar gold(III) up to 1.9 mm/s off, most of all where the measured one is near zero.", "At Ba1, Ba2, Ba3, Ba4 and Sr, a coarser mesh of k-points may change the gradient by up to a quarter, or by 0.04 × 10²¹ V/m² where it is small.", "Where the asymmetry is near 1, Vzz's sign and axis say little.", "The remaining notes are on the crystal's structure and ground state.", "The magnetic order is undecided, since no order with opposed spins was tried. DFT often gives a metal weak moments that the real one lacks, so this one's may not be real."]}, "run_times": {"this_property": ["r²SCAN single point with electric field gradients (13 atoms, 320 k-points, spin-polarised): 7.1 min on 16 vCPUs (Intel Xeon).", "r²SCAN single point with electric field gradients on a coarser k-mesh as a check (13 atoms, 180 k-points, spin-polarised): 7.8 min on 16 vCPUs (Intel Xeon).", "Together these used 4.0 vCPU-hours."]}}